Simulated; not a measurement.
{"formula": "LaCu5", "space_group": "P6/mmm", "property": "Raman spectrum", "method": {"name": "harmonic modes at Γ, from force constants by perturbation theory in r²SCAN", "program": "The DFT code, with our own scripts for the modes and their symmetries", "known_error": "In our tests on 8 metals, half of 23 measured Raman lines were met within 2.1%, but three were 13 to 15% off."}, "notes": ["The lines' areas aren't calculated.", "The k-points can move a metal's low modes far: in our tests a denser mesh raised one by half in one metal, and made a large imaginary one real in another."], "caution": "Some of these results are doubtful; see the notes after them.", "structure": {"cell": {"a": 5.156, "c": 4.052}, "sites": [["La", "1a", 0, 0, 0], ["Cu", "2c", "1/3", "2/3", 0], ["Cu", "3g", 0.5, 0, 0.5]], "relaxed_in": "r²SCAN", "starting_structure": "a calculated one from the Materials Project"}, "values": {"lines_allowed_by_symmetry": 1, "strongest_line_cm-1": 133, "strongest_line_percent_of_area": null, "strongest_line_efficiency_1e-9_per_cm_per_sr": null, "total_efficiency_1e-9_per_cm_per_sr": null, "lines": [{"frequency_cm-1": 133, "symmetry": "E2g", "kinetic_energy_and_motion": "Cu 100%"}], "optical_modes_by_where_symmetry_allows_them": {"Raman": "E2g", "infrared": "2A2u + 3E1u", "neither Raman nor infrared": "B1g + B1u + B2u + E2u"}}, "ground_state": {"method": "r²SCAN", "program": "dft", "energy_above_hull_meV_per_atom": 0, "magnetic_order": "none"}, "notes_on_the_results": {"notes": ["In r²SCAN the crystal has no gap, so any laser would be in resonance.", "A separate calculation of its harmonic spectrum, by frozen waves, found no imaginary mode at its own wavevectors.", "The remaining notes are on the crystal's structure and ground state.", "Learned potentials relaxed some other structures of this formula and put them higher, and DFT didn't calculate them, so one may still be lower."]}, "run_times": {"this_property": ["r²SCAN DFPT Γ-point phonons with their ground state (6 atoms, 1,200 k-points): 9.6 min on 16 vCPUs (AMD EPYC)."]}}